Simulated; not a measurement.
{"series": "AlN with 8 X on cation sites and 8 Si on cation sites, in a cell of 48 formula units, as a film at -3% strain", "what_changes": "the element X", "about": "These values are gathered from the members' own records, and the series may have further members that aren't given here. A pair of members is compared in the methods that have both. The methods disagree on it if two put it in opposite orders, each by more than any stated margin, and it's otherwise too close to tell if one is within that margin. Signs are counted likewise. A percentage is null where the mean size is within the margin. Agreement between methods doesn't show that they're right.", "quantities": [{"quantity": "the wurtzite phase's gap, in eV", "methods_and_checks": ["DFT, from structures that the learned potential PET-MAD proposed. Each semilocal functional has its own relaxations, and any other method is a single point on those of r²SCAN+rVV10. A film is a bulk cell, strained from its own composition's stress-free wurtzite phase. The gap counts a defect's level. The nearest checks against measurements follow. The HSE06 gap, against AlScN, AlBN, AlYN and ZnMgO films: 12% off on 13 values (mark 10%); the changes are 39% off; 7 of 8 go the right way. This missed our marks."], "members": [{"member": "Mg", "r²SCAN+rVV10": 3.64, "r²SCAN": 3.65, "PBEsol": 2.95, "LDA": 3.17, "HSE06": 4.46}, {"member": "Ca", "r²SCAN+rVV10": 3.1, "r²SCAN": 3.1, "PBEsol": 2.53, "LDA": 2.74, "HSE06": 3.86}, {"member": "Zn", "r²SCAN+rVV10": 3.14, "r²SCAN": 3.15, "PBEsol": 2.54, "LDA": 2.77, "HSE06": 4.03}], "agreement": {"margin": 0.03, "all methods": {"on_each_member's_sign": {"agree": 3, "disagree": 0}, "on_each_pair's_order": {"agree": 2, "disagree": 0, "too_close_to_tell": 1}}, "r²SCAN against r²SCAN+rVV10": {"on_each_member's_sign": {"agree": 3, "disagree": 0}, "on_each_pair's_order": {"agree": 3, "disagree": 0}, "mean_difference": 0.00667, "mean_absolute_difference_as_percent_of_the_mean_size": 0.2, "mean_absolute_difference_in_changes_between_members_as_percent_of_their_mean_size": 1.9}, "PBEsol against r²SCAN+rVV10": {"on_each_member's_sign": {"agree": 3, "disagree": 0}, "on_each_pair's_order": {"agree": 2, "disagree": 0, "too_close_to_tell": 1}, "mean_difference": -0.62, "mean_absolute_difference_as_percent_of_the_mean_size": 18.8, "mean_absolute_difference_in_changes_between_members_as_percent_of_their_mean_size": 22.2}, "LDA against r²SCAN+rVV10": {"on_each_member's_sign": {"agree": 3, "disagree": 0}, "on_each_pair's_order": {"agree": 2, "disagree": 0, "too_close_to_tell": 1}, "mean_difference": -0.4, "mean_absolute_difference_as_percent_of_the_mean_size": 12.1, "mean_absolute_difference_in_changes_between_members_as_percent_of_their_mean_size": 20.4}, "HSE06 against r²SCAN+rVV10": {"on_each_member's_sign": {"agree": 3, "disagree": 0}, "on_each_pair's_order": {"agree": 3, "disagree": 0}, "mean_difference": 0.823, "mean_absolute_difference_as_percent_of_the_mean_size": 25.0, "mean_absolute_difference_in_changes_between_members_as_percent_of_their_mean_size": 24.1}}}, {"quantity": "the barrier to uniform reversal by the layered hexagonal structure, in meV per formula unit", "methods_and_checks": ["DFT, from structures that the learned potential PET-MAD proposed. Each semilocal functional has its own relaxations, and any other method is a single point on those of r²SCAN+rVV10. A film is a bulk cell, strained from its own composition's stress-free wurtzite phase. A barrier is its top over the starting state, so it leaves out the larger climb from any lower structure on the way. Barriers have no measured values. The nearest checks against measurements follow, for r²SCAN+rVV10. The steepest slope of a uniform reversal's energy against its polarisation, in stress-free cells, against alloy films' coercive fields: 4.0 times as large on 9 values (mark 50%). This missed our marks. In clamped AlScN it's 6 times. Films switch by nuclei and moving walls. That slope's relative changes, against those of coercive fields: the changes are 39% off; 12 of 14 go the right way. This met our marks."], "members": [{"member": "Mg", "r²SCAN+rVV10": 646.4, "r²SCAN": 639.8, "PBEsol": 615.0, "LDA": 633.6, "HSE06": 643.0}, {"member": "Ca", "note": "Its own record lists a doubt. In r²SCAN the band by the layered hexagonal structure doubles back, so its top (599.5 meV per formula unit) isn't counted as this route's barrier.", "r²SCAN+rVV10": 610.0, "PBEsol": 574.9, "LDA": 593.9, "HSE06": 606.5}, {"member": "Zn", "r²SCAN+rVV10": 689.5, "r²SCAN": 678.2, "PBEsol": 658.0, "LDA": 682.8, "HSE06": 687.3}], "agreement": {"margin": 2.0, "all methods": {"on_each_member's_sign": {"agree": 3, "disagree": 0}, "on_each_pair's_order": {"agree": 3, "disagree": 0}}, "PBEsol against r²SCAN+rVV10": {"on_each_member's_sign": {"agree": 3, "disagree": 0}, "on_each_pair's_order": {"agree": 3, "disagree": 0}, "mean_difference": -32.7, "mean_absolute_difference_as_percent_of_the_mean_size": 5.0, "mean_absolute_difference_in_changes_between_members_as_percent_of_their_mean_size": 4.7}, "LDA against r²SCAN+rVV10": {"on_each_member's_sign": {"agree": 3, "disagree": 0}, "on_each_pair's_order": {"agree": 3, "disagree": 0}, "mean_difference": -11.9, "mean_absolute_difference_as_percent_of_the_mean_size": 1.8, "mean_absolute_difference_in_changes_between_members_as_percent_of_their_mean_size": 11.8}, "HSE06 against r²SCAN+rVV10": {"on_each_member's_sign": {"agree": 3, "disagree": 0}, "on_each_pair's_order": {"agree": 3, "disagree": 0}, "mean_difference": -3.03, "mean_absolute_difference_as_percent_of_the_mean_size": 0.5, "mean_absolute_difference_in_changes_between_members_as_percent_of_their_mean_size": 1.6}, "r²SCAN against r²SCAN+rVV10": {"on_each_member's_sign": {"agree": 2, "disagree": 0}, "on_each_pair's_order": {"agree": 1, "disagree": 0}, "mean_difference": -8.95, "mean_absolute_difference_as_percent_of_the_mean_size": 1.3, "mean_absolute_difference_in_changes_between_members_as_percent_of_their_mean_size": 10.9}}}, {"quantity": "the barrier on the lowest free path found, in meV per formula unit", "methods_and_checks": ["DFT, from structures that the learned potential PET-MAD proposed. Each semilocal functional has its own relaxations, and any other method is a single point on those of r²SCAN+rVV10. A film is a bulk cell, strained from its own composition's stress-free wurtzite phase. A barrier is its top over the starting state, so it leaves out the larger climb from any lower structure on the way. On a free path the rows of atoms needn't reverse in step, so its barrier depends on the cell's size. The main method is r²SCAN+rVV10. The other methods have only the saddle that is highest in the main one. Barriers have no measured values. The nearest checks against measurements follow, for r²SCAN+rVV10. The steepest slope of a uniform reversal's energy against its polarisation, in stress-free cells, against alloy films' coercive fields: 4.0 times as large on 9 values (mark 50%). This missed our marks. In clamped AlScN it's 6 times. Films switch by nuclei and moving walls. That slope's relative changes, against those of coercive fields: the changes are 39% off; 12 of 14 go the right way. This met our marks."], "members": [{"member": "Mg", "r²SCAN+rVV10": 89.3, "r²SCAN": 85.5, "PBEsol": 88.0, "LDA": 91.5, "HSE06": 87.3}, {"member": "Ca", "r²SCAN+rVV10": 70.8, "r²SCAN": 68.3, "PBEsol": 68.0, "LDA": 69.5, "HSE06": 67.8}, {"member": "Zn", "r²SCAN+rVV10": 99.2, "r²SCAN": 93.9, "PBEsol": 98.0, "LDA": 103.5, "HSE06": 94.0}], "agreement": {"margin": 2.0, "all methods": {"on_each_member's_sign": {"agree": 3, "disagree": 0}, "on_each_pair's_order": {"agree": 3, "disagree": 0}}, "r²SCAN against r²SCAN+rVV10": {"on_each_member's_sign": {"agree": 3, "disagree": 0}, "on_each_pair's_order": {"agree": 3, "disagree": 0}, "mean_difference": -3.87, "mean_absolute_difference_as_percent_of_the_mean_size": 4.5, "mean_absolute_difference_in_changes_between_members_as_percent_of_their_mean_size": 9.9}, "PBEsol against r²SCAN+rVV10": {"on_each_member's_sign": {"agree": 3, "disagree": 0}, "on_each_pair's_order": {"agree": 3, "disagree": 0}, "mean_difference": -1.77, "mean_absolute_difference_as_percent_of_the_mean_size": 2.0, "mean_absolute_difference_in_changes_between_members_as_percent_of_their_mean_size": 5.6}, "LDA against r²SCAN+rVV10": {"on_each_member's_sign": {"agree": 3, "disagree": 0}, "on_each_pair's_order": {"agree": 3, "disagree": 0}, "mean_difference": 1.73, "mean_absolute_difference_as_percent_of_the_mean_size": 3.0, "mean_absolute_difference_in_changes_between_members_as_percent_of_their_mean_size": 19.7}, "HSE06 against r²SCAN+rVV10": {"on_each_member's_sign": {"agree": 3, "disagree": 0}, "on_each_pair's_order": {"agree": 3, "disagree": 0}, "mean_difference": -3.4, "mean_absolute_difference_as_percent_of_the_mean_size": 3.9, "mean_absolute_difference_in_changes_between_members_as_percent_of_their_mean_size": 11.3}}}, {"quantity": "the polarisation that reverses by the layered hexagonal structure, in μC/cm²", "methods_and_checks": ["DFT, from structures that the learned potential PET-MAD proposed. Each semilocal functional has its own relaxations, and any other method is a single point on those of r²SCAN+rVV10. A film is a bulk cell, strained from its own composition's stress-free wurtzite phase. The nearest checks against measurements follow, for r²SCAN+rVV10. The polarisation, against the remanent one of AlScN, AlBN, AlYN, AlGdN, GaScN and ZnMgO films: 7% off on 15 values (mark 10%); the changes are 37% off; 6 of 6 go the right way. This met our marks."], "members": [{"member": "Mg", "r²SCAN+rVV10": 149.2, "r²SCAN": 148.7, "PBEsol": 148.5, "LDA": 151.1}, {"member": "Ca", "r²SCAN+rVV10": 141.6, "r²SCAN": 140.8, "PBEsol": 141.1, "LDA": 143.6}, {"member": "Zn", "r²SCAN+rVV10": 152.4, "r²SCAN": 151.7, "PBEsol": 151.9, "LDA": 154.8}], "agreement": {"margin": 0.3, "all methods": {"on_each_member's_sign": {"agree": 3, "disagree": 0}, "on_each_pair's_order": {"agree": 3, "disagree": 0}}, "r²SCAN against r²SCAN+rVV10": {"on_each_member's_sign": {"agree": 3, "disagree": 0}, "on_each_pair's_order": {"agree": 3, "disagree": 0}, "mean_difference": -0.667, "mean_absolute_difference_as_percent_of_the_mean_size": 0.5, "mean_absolute_difference_in_changes_between_members_as_percent_of_their_mean_size": 2.8}, "PBEsol against r²SCAN+rVV10": {"on_each_member's_sign": {"agree": 3, "disagree": 0}, "on_each_pair's_order": {"agree": 3, "disagree": 0}, "mean_difference": -0.567, "mean_absolute_difference_as_percent_of_the_mean_size": 0.4, "mean_absolute_difference_in_changes_between_members_as_percent_of_their_mean_size": 1.9}, "LDA against r²SCAN+rVV10": {"on_each_member's_sign": {"agree": 3, "disagree": 0}, "on_each_pair's_order": {"agree": 3, "disagree": 0}, "mean_difference": 2.1, "mean_absolute_difference_as_percent_of_the_mean_size": 1.4, "mean_absolute_difference_in_changes_between_members_as_percent_of_their_mean_size": 4.6}}}]}